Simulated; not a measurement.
{"property": "binding energies and charge levels of a defect pair", "host": "zinc-blende GaAs", "formula": "GaAs", "space_group": "F-43m", "defect": "C on a site of As next to In on a site of Ga", "symbol": "C_As–In_Ga", "method": "The defects' values and the gaps are calculated by DFT, and not measured. The main ones are the hybrid HSE06's, with r²SCAN's beside them where those were obtained. The program is the DFT code, a plane-wave PAW code, at 420 eV, with one mean-value k-point in each supercell. In every functional the cell is held at r²SCAN's lattice, and the host's sites and the distances between them are r²SCAN's. At each charge r²SCAN relaxed many starts in the small cell (sites, bonds made or broken, spins and random moves), and the best of those in the main cell. HSE06 then relaxed the best few at the charges that might be stable, with further starts where a carrier might settle on one atom. In the main cell the lowest states' energies add r²SCAN's change from that k-point to a 2×2×2 mesh. Charged cells have Kumagai and Oba's correction (Phys. Rev. B 89, 195205), by our own code, with the static permittivity. Band edges are the perfect crystal's in the same functional, a hybrid's from a coarse mesh plus r²SCAN's change to a fine one, and they aren't shifted to the measured gap. As a check of the size, r²SCAN's lowest structures were relaxed again in the large cell. There is no spin–orbit coupling, dispersion term or vibrational energy. Each run's spin is collinear and fixed. Open shells with no net spin were tried only on dangling bonds in a covalent crystal, or where some moments had turned over by themselves. Holes on separate anions were mostly tried only with parallel spins, so their net spin is undecided.", "known_error": "Against 60 measured levels of pairs, most of them in Si and none a deep one in an oxide, this method's HSE06 missed by 0.09 eV on average and by at most 0.42, so close levels or spins may be in the wrong order, and 14 of the 60 came out metastable or at or beyond a band's edge. Against 18 measured binding energies HSE06 missed by 0.21 eV on average and by at most 0.74, nearly always binding too strongly. Other functionals' values weren't checked against measurements. Levels in wide-gap oxides and nitrides are probably less sure, since they move with the share of exact exchange. The large cell moved about 95% of r²SCAN's levels and bindings by 0.09 eV or less, though it tends to move a layered host's further. Searching 61 defects again, with three times the random moves, found a lower state in HSE06 for 5 of them, by 0.2 to 0.5 eV, and at 7 of 183 stable charges.", "definitions": "The two parts are nearest neighbours of their kinds of site, and an interstitial lies beside its partner or on an atom beside it. A binding energy is the separate parts' energy less the pair's, so it's positive where they attract. At a fixed charge the parts share it in the cheapest way that their counted states allow, which may leave a hole (h⁺) or an electron (e⁻) to the crystal. At a given Fermi level each has its own stable charge, and electrons come and go at that level. A neutral defect is the lowest of its neutral state and its charged ones with their carriers given to the crystal, at the band's edge or self-trapped. Each charge has the lowest sites, shape and spin that were found for it, so a level may join states on unlike sites. Levels are thermodynamic. Stable charges, structures and unlabelled values are HSE06's. A level at or just beyond an edge is of a localised state, and may lie inside the real gap, above all where HSE06's is too narrow. Another functional's values are for the same charges, from its own valence band, and may lie outside its own gap. They're left out where no such state was obtained in it, or its lowest isn't counted. A state isn't counted if a carrier has over 30% of its weight spread on the far half of the atoms, so shallow, hydrogen-like levels are missing, and such a donor or acceptor shows as charged across the gap. Nor is one in which the host breaks down at an extreme charge, by joining its anions with more holes than the parts bring or by further atoms leaving their sites, though most that have a milder charge's shape do count, as do most pairs with v_O at +2. Such states weren't searched in full. A state's energy is its cell's less the perfect cell's, with its electrons exchanged at the valence band's top and no reservoir for its atoms. Its nearest atoms are in Å from its middle. An atom's moment is the spin in its share of the cell, which can be a neighbour's dangling bond's. A small v is a vacancy.", "notes_with_values_in_HSE06_unless_they_name_another_method": [], "band_gap_eV": {"HSE06": 1.35, "r2SCAN": 0.96}, "binding_energies": {"at_fixed_charge": [{"reaction": "C_As(-1) + In_Ga(0) → C_As–In_Ga(-1)", "binding_eV": {"HSE06": 0.11, "r2SCAN": 0.13, "r2SCAN_in_the_large_cell": 0.12}}], "by_fermi_level_in_HSE06": [{"fermi_level": "the valence band's top", "reaction": "C_As(-1) + In_Ga(0) → C_As–In_Ga(-1)", "binding_eV": {"HSE06": 0.11}}, {"fermi_level": "mid-gap", "reaction": "C_As(-1) + In_Ga(0) → C_As–In_Ga(-1)", "binding_eV": {"HSE06": 0.11}}, {"fermi_level": "the conduction band's bottom", "reaction": "C_As(-1) + In_Ga(0) → C_As–In_Ga(-1)", "binding_eV": {"HSE06": 0.11}}], "between_neutral_defects_in_HSE06": {"binding_eV": {"HSE06": 0.11}, "with_their_carriers_in_the_crystal": ["C_As–In_Ga(-1)", "C_As(-1)"]}, "further_apart_in_r2SCAN": {"charge": -1, "about": "Some pairings beyond nearest neighbours, on the nearest pair's kinds of site, each relaxed once at its spin, with no search. A negative energy means that it's bound more strongly.", "pairings": [{"sites_apart_Å": 4.7, "energy_above_the_nearest_pair_eV": {"r2SCAN": 0.14}}]}}, "stable_charges_in_HSE06": [-1], "charge_transition_levels": [], "parts_alone": {"C_As": {"stable_charges_in_HSE06": [-1], "charge_transition_levels": []}, "In_Ga": {"stable_charges_in_HSE06": [0], "charge_transition_levels": []}}, "states": [{"method": "HSE06, with r²SCAN's change to the finer mesh in its energy", "charge": -1, "stable_for_fermi_levels_eV": [0.0, 1.35], "net_spin_μB": 0, "structure": "One C lies on a 4-fold site of As, with 3 Ga at 2.02 Å and 1 In at 2.22 Å. One In lies 0.39 Å from a 4-fold site of Ga, with 1 C at 2.22 Å and 3 As at 2.64 Å. Those two atoms are 2.22 Å apart.", "energy_eV": {"HSE06": 2791.497}, "of_which_Kumagai_Oba_correction_eV": 0.106, "nearest_atoms": ["C -0.64 0.64 -0.64", "In 0.64 -0.64 0.64", "Ga -1.77 1.77 0.60", "Ga 0.60 1.77 -1.77", "Ga -1.77 -0.60 -1.77", "As -0.60 -2.29 2.29", "As 2.29 0.60 2.29", "As 2.29 -2.29 -0.60"]}], "search": {"charges_tried": [-3, -2, -1, 0, 1], "r2SCAN_relaxations_in_the_small_cell": 220, "r2SCAN_relaxations_in_the_main_cell": 5, "HSE06_relaxations": 1}, "host_crystal": {"lattice": "relaxed in r²SCAN", "primitive_cell_Å": ["2.8335 -2.8335 0.0000", "-2.8335 0.0000 -2.8333", "2.8335 2.8335 0.0000"], "atoms_Å": ["Ga 0.0000 0.0000 0.0000", "As 1.4167 -1.4167 -1.4167"], "static_permittivity_in_r2SCAN_xx_yy_zz": [13.6, 13.6, 13.6], "supercells": {"small": {"atoms": 64, "nearest_image_Å": 11.3}, "main": {"atoms": 216, "nearest_image_Å": 17.0, "matrix": [[3, 6, 3], [3, 0, 3], [3, 0, -3]], "k_point": [0.23, -0.23, -0.25]}, "large": {"atoms": 440, "nearest_image_Å": 23.7}}}, "run_times": ["search of many r²SCAN relaxations, four at a time, in the small cell, 8 runs (64 atoms): 884 to 2,133 s each on 16 vCPUs (AMD EPYC).", "r²SCAN relaxation, in the main cell: 72 s on 32 vCPUs (AMD EPYC).", "r²SCAN relaxation, in the main cell, 6 runs: 7 to 12 s each on one H100.", "HSE06 band edges, in the primitive cell (2 atoms): 15 s on 32 vCPUs (AMD EPYC).", "r²SCAN band edges, in the primitive cell, 2 runs (2 atoms): 6 to 25 s each on 32 vCPUs (AMD EPYC).", "HSE06 relaxation, in the main cell, 2 runs: 16 to 20 s each on one H100.", "r²SCAN single point, in the main cell on 2×2×2 k-points: 273 s on 32 vCPUs (AMD EPYC).", "r²SCAN single point, in the main cell on 2×2×2 k-points, 3 runs: 11 s each on one H100.", "r²SCAN single point, in the main cell: 5 s on one H100.", "r²SCAN relaxation, in the large cell, 2 runs: 14 to 17 s each on one H100."]}